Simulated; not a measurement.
{"formula": "HoNi4P2", "space_group": "P4_2/mnm", "property": "Raman spectrum", "method": {"name": "harmonic modes at Γ, from force constants by perturbation theory in r²SCAN", "program": "Our DFT code, with our own scripts for the modes and their symmetries", "known_error": "In our tests on 8 metals, half of 23 measured Raman lines were met within 2.1%, but three were 13 to 15% off."}, "notes": ["Only a few kinds of bond are examined in naming a mode's motion, so it may also stretch others.", "The lines' areas aren't calculated.", "The k-points can move a metal's low modes far: in our tests a denser mesh raised one by half in one metal, and made a large imaginary one real in another.", "Our tests of these vibrations against measurement had no crystal with a partly filled 4f shell in the core.", "The remaining notes are on the crystal's structure and ground state.", "Ho is calculated as trivalent, with its 4f electrons held in the core, so their moment and levels are left out. Its PAW file is pslibrary's, regenerated with an added f projector that was set by agreement with VASP."], "caution": "Some of these results are doubtful; see the notes after them.", "values": {"lines_allowed_by_symmetry": 12, "strongest_line_cm-1": null, "strongest_line_percent_of_area": null, "strongest_line_efficiency_1e-9_per_cm_per_sr": null, "total_efficiency_1e-9_per_cm_per_sr": null, "lines": [{"frequency_cm-1": 131, "symmetry": "B1g", "kinetic_energy_and_motion": "Ni 76%, P 24%"}, {"frequency_cm-1": 137, "symmetry": "A1g", "kinetic_energy_and_motion": "Ni 96%"}, {"frequency_cm-1": 159, "symmetry": "Eg", "kinetic_energy_and_motion": "Ni 83%, P 17%"}, {"frequency_cm-1": 159, "symmetry": "B1g", "kinetic_energy_and_motion": "Ni 91%"}, {"frequency_cm-1": 175, "symmetry": "B2g", "kinetic_energy_and_motion": "Ni 97%"}, {"frequency_cm-1": 182, "symmetry": "Eg", "kinetic_energy_and_motion": "Ni 100%"}, {"frequency_cm-1": 260, "symmetry": "B2g", "kinetic_energy_and_motion": "Ni 100%"}, {"frequency_cm-1": 262, "symmetry": "A1g", "kinetic_energy_and_motion": "Ni 88%"}, {"frequency_cm-1": 319, "symmetry": "B2g", "kinetic_energy_and_motion": "P 96%"}, {"frequency_cm-1": 328, "symmetry": "A1g", "kinetic_energy_and_motion": "P 84%, Ni 16%; stretches Ni–P"}, {"frequency_cm-1": 329, "symmetry": "B1g", "kinetic_energy_and_motion": "P 68%, Ni 32%; stretches Ni–P"}, {"frequency_cm-1": 354, "symmetry": "Eg", "kinetic_energy_and_motion": "P 83%, Ni 17%; stretches Ni–P"}], "optical_modes_by_where_symmetry_allows_them": {"Raman": "3A1g + 3B1g + 3B2g + 3Eg", "infrared": "2A2u + 7Eu", "neither Raman nor infrared": "A1u + 3A2g + 3B1u + B2u"}}, "structure": {"cell": {"a": 7.04, "c": 3.561}, "sites": [["Ho", "2a", 0, 0, 0], ["Ni", "8i", 0.164, 0.5838, 0], ["P", "4f", 0.2794, 0.2794, 0]], "relaxed_in": "r²SCAN", "starting_structure": "a calculated one from the Materials Project"}, "ground_state": {"method": "r²SCAN", "program": "our DFT code", "energy_above_hull_meV_per_atom": 3, "magnetic_order_without_4f_moments": "none"}, "notes_on_the_results": {"notes": ["In r²SCAN the crystal has no gap, so any laser would be in resonance.", "A separate calculation of its harmonic spectrum, by frozen waves, found no imaginary mode at its own wavevectors."]}, "run_times": {"this_property": ["Our DFT code, r²SCAN DFPT Γ-point phonons with their ground state (14 atoms, 504 k-points): 50 min on 16 vCPUs (Intel Xeon)."]}}